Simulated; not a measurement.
{"formula": "Zr2SnC", "space_group": "P6_3/mmc", "property": "the elastic constants, and the bulk, shear and Young's moduli", "method": {"name": "small strains, starting from the crystal as relaxed in LDA", "program": "our DFT code", "run_in": "LDA", "as_run": ["Our DFT code strained the relaxed crystal, in LDA."], "in_general": "The cell is strained slightly along each independent direction, its atoms are relaxed, and the elastic constants are read from the stresses, in the ground state's own method and magnetic order. The moduli are Hill's means for a dense polycrystal at 0 K. They say how a perfect crystal gives at first, and nothing of when it yields or breaks. Our DFT code, VASP or ABINIT gives the forces and stresses, and our own scripts fit the constants to them. Outside our DFT code they also relax the atoms, and they correct VASP's stress for its cutoff."}, "notes": ["Our DFT code strained the relaxed crystal, in LDA."], "values": {"bulk_modulus_in_GPa": 147, "shear_modulus_in_GPa": 90, "Young's_modulus_in_GPa": 224}, "structure": {"cell": {"a": 3.315, "c": 14.48}, "sites": [["Zr", "4f", "1/3", "2/3", 0.5855], ["Sn", "2c", "1/3", "2/3", 0.25], ["C", "2a", 0, 0, 0]], "relaxed_in": "LDA", "starting_structure": "a calculated one from the Materials Project"}, "notes_on_the_results": {"notes": ["Elastic constants in GPa (atoms relaxed under strains of about 2%, x along a and y in the plane of a and b): C₁₁ = 253, C₁₂ = 73.4, C₁₃ = 105, C₃₃ = 257, C₄₄ = 102.", "A polycrystal, by Hill's mean: bulk modulus 147 GPa, shear modulus 89.9 GPa, Young's modulus 224 GPa, Poisson's ratio 0.25."]}, "run_times": {"this_calculation": ["Our DFT code, LDA relaxation in a fixed cell for the elastic constants, 4 runs (8 atoms, 2,000 k-points): from 15 s (4 steps) to 64 s (5 steps) on 16 vCPUs (Intel Xeon), summing to 2.5 min."]}}